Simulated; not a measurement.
{"material": "amorphous Nb₂Si₂O₉ on Ge", "family": "amorphous insulators on silicon, germanium and other cubic channels", "design": {"channel": "Ge", "host": "Nb", "guest": "Si", "share": 0.5, "nitrogen": 0}, "what": "one periodic stack of amorphous Nb₂Si₂O₉ and Ge(001), with two interfaces", "formula": "Nb20Ge88O106Si20", "method": "A stack is periodic, with two abrupt interfaces on Ge(001), and has no native oxide, interlayer, hydrogen or fixed charge. The insulator has just enough extra anions to take the electrons of the faces' cut bonds. The insulator was melted and quenched between the faces by the learned potential PET-MAD, with every mass set to 25 u, under restraints that keep the channel whole, its back bonds free of anions, the anions apart and the film unpolarised. Then r²SCAN relaxed it for up to about eight steps at one k-point, with the channel's inner planes held, and lined up the two sides by the potentials at their atoms. The insulator's edges are medians over 6 cells of the glass alone, which PET-MAD quenched and r²SCAN relaxed. They are from PBE0 with 1/ε∞ of exact exchange, in one snapshot of PET-MAD's zero-point and 300 K vibrations. The channel's edges are HSE06's at r²SCAN's lattice, with the valence edge raised as spin–orbit coupling raises r²SCAN's. The code is our DFT code, but for the channel's lattice and spin–orbit shift and the glass's ε∞, which are VASP's.", "check_against_measurements": {"summary": "This method failed its check, against internal photoemission from one group on 12 channels and photoemission from seven groups on silicon. Between channels, a change in the insulator's conduction edge over the channel's valence edge was 0.68 eV off (root mean square), where 0.5 was allowed and predicting no change gives 0.70. A change of insulator was 0.69 eV off for electrons, against 0.64, and 0.87 for holes, against 0.92. Without silica, both were about twice as far off as predicting no change. Against internal photoemission, the conduction edges of insulators other than silica lay 0.5 eV too low on silicon, on average, and 0.5 eV too high on germanium. Barriers for holes were 0.7 eV too high on average, and Al₂O₃'s and HfO₂'s on silicon 0.9 to 2.3 eV too high. Nine of the alloy channels weren't compared, SiGe among them. The channel's gap, which the barrier for electrons subtracts, is unchecked, as are the density, the permittivity and the bonds.", "properties": {}}, "caveats": ["The potential feels no long-range field, and it sets where the ions near the interface end up, and so the interface's dipole. Melting eight pairs again in r²SCAN moved their mean barriers by up to 0.7 eV, and the standard errors leave that out.", "A stack has a gap if r²SCAN gives it over 0.3 eV at its one k-point. The others are averaged in, and the mean is unsound if they are the majority.", "By our own rule, a cell is partly crystallised if its cations' strongest Bragg peak is over half a perfect crystal's. Glassy ones have 0.15 to 0.4 of it, and some lie between.", "The hybrid's gaps of these glasses can miss those of real films by about 2 eV either way. Silica's is 9.9 eV against a measured 8.9 (Afanas'ev and Stesmans, 2000)."], "this_stack": {"electron_barrier_ev": 0.877, "hole_barrier_ev": 5.199, "r2scan_gap_at_one_k_point_ev": 0.433}, "mean_of_all_stacks": {"electron_barrier_ev": 1.44, "hole_barrier_ev": 4.638, "percent_with_a_gap": 80.0}, "partly_crystallised": false, "strongest_bragg_peak_of_the_cations": 0.236, "mean_atom_of_the_channel_faces": {"bonds_to_insulator_anions": 2.188, "bonds_to_insulator_cations": 0.0, "bonds_along_the_face": 0.0, "share_with_under_four_bonds": 0.0}, "largest_force_left_ev_angstrom": 0.036, "quench_ps": 14.1, "structure_from_learned_potential": {"lattice_angstrom": [[11.361, 0.0, 0.0], [0.0, 11.361, 0.0], [0.0, 0.0, 35.602]], "sites_fractional": [["Ge", 0.9833, 0.0008, 0.3973], ["Ge", 0.268, 0.2709, 0.3993], ["Ge", 0.0027, 0.4998, 0.3921], ["Ge", 0.2153, 0.7029, 0.4055], ["Ge", 0.5125, 0.0167, 0.3918], ["Ge", 0.8052, 0.277, 0.4018], ["Ge", 0.4878, 0.4705, 0.4001], ["Ge", 0.8037, 0.7704, 0.4038], ["Ge", 0.1325, 0.3752, 0.3567], ["Ge", 0.3721, 0.1317, 0.3571], ["Ge", 0.1254, 0.8677, 0.3642], ["Ge", 0.3771, 0.6243, 0.3632], ["Ge", 0.638, 0.3682, 0.3628], ["Ge", 0.8818, 0.1338, 0.3554], ["Ge", 0.6435, 0.8738, 0.3597], ["Ge", 0.8753, 0.6284, 0.3558], ["Ge", 0.0072, 0.2543, 0.3176], ["Ge", 0.247, 0.9965, 0.3213], ["Ge", 0.0036, 0.7544, 0.3191], ["Ge", 0.2565, 0.5046, 0.3195], ["Ge", 0.5052, 0.2533, 0.3198], ["Ge", 0.7519, 0.0052, 0.3184], ["Ge", 0.5028, 0.7539, 0.3219], ["Ge", 0.7467, 0.4993, 0.3199], ["Ge", 0.125, 0.125, 0.2792], ["Ge", 0.375, 0.375, 0.2792], ["Ge", 0.125, 0.625, 0.2792], ["Ge", 0.375, 0.875, 0.2792], ["Ge", 0.625, 0.125, 0.2792], ["Ge", 0.875, 0.375, 0.2792], ["Ge", 0.625, 0.625, 0.2792], ["Ge", 0.875, 0.875, 0.2792], ["Ge", 0.0, 0.0, 0.2393], ["Ge", 0.25, 0.25, 0.2393], ["Ge", 0.0, 0.5, 0.2393], ["Ge", 0.25, 0.75, 0.2393], ["Ge", 0.5, 0.0, 0.2393], ["Ge", 0.75, 0.25, 0.2393], ["Ge", 0.5, 0.5, 0.2393], ["Ge", 0.75, 0.75, 0.2393], ["Ge", 0.125, 0.375, 0.1994], ["Ge", 0.375, 0.125, 0.1994], ["Ge", 0.125, 0.875, 0.1994], ["Ge", 0.375, 0.625, 0.1994], ["Ge", 0.625, 0.375, 0.1994], ["Ge", 0.875, 0.125, 0.1994], ["Ge", 0.625, 0.875, 0.1994], ["Ge", 0.875, 0.625, 0.1994], ["Ge", 0.0, 0.25, 0.1596], ["Ge", 0.25, 0.0, 0.1596], ["Ge", 0.0, 0.75, 0.1596], ["Ge", 0.25, 0.5, 0.1596], ["Ge", 0.5, 0.25, 0.1596], ["Ge", 0.75, 0.0, 0.1596], ["Ge", 0.5, 0.75, 0.1596], ["Ge", 0.75, 0.5, 0.1596], ["Ge", 0.125, 0.125, 0.1197], ["Ge", 0.375, 0.375, 0.1197], ["Ge", 0.125, 0.625, 0.1197], ["Ge", 0.375, 0.875, 0.1197], ["Ge", 0.625, 0.125, 0.1197], ["Ge", 0.875, 0.375, 0.1197], ["Ge", 0.625, 0.625, 0.1197], ["Ge", 0.875, 0.875, 0.1197], ["Ge", 0.004, 0.0016, 0.0799], ["Ge", 0.2555, 0.2475, 0.0766], ["Ge", 0.0067, 0.5001, 0.0796], ["Ge", 0.2496, 0.7529, 0.0781], ["Ge", 0.5004, 0.0039, 0.077], ["Ge", 0.7517, 0.2467, 0.0814], ["Ge", 0.4907, 0.5104, 0.0801], ["Ge", 0.7439, 0.7562, 0.0792], ["Ge", 0.1347, 0.3812, 0.0374], ["Ge", 0.3844, 0.1287, 0.0327], ["Ge", 0.1372, 0.8925, 0.0385], ["Ge", 0.3629, 0.6244, 0.036], ["Ge", 0.624, 0.3792, 0.0477], ["Ge", 0.8828, 0.1299, 0.0417], ["Ge", 0.6177, 0.8744, 0.0355], ["Ge", 0.8848, 0.6382, 0.0443], ["Ge", 0.9807, 0.2768, 0.0011], ["Ge", 0.2627, 0.9974, 0.9889], ["Ge", 0.9824, 0.7855, 0.0049], ["Ge", 0.2711, 0.472, 0.9885], ["Ge", 0.5067, 0.2978, 0.9955], ["Ge", 0.7733, 0.9916, 0.0032], ["Ge", 0.467, 0.7699, 0.9937], ["Ge", 0.7677, 0.4909, 0.0147], ["O", 0.6838, 0.1461, 0.8167], ["Nb", 0.6473, 0.802, 0.4805], ["O", 0.1115, 0.5882, 0.4176], ["Nb", 0.5232, 0.2073, 0.9007], ["O", 0.3063, 0.2562, 0.7933], ["O", 0.1285, 0.2116, 0.8343], ["Si", 0.7324, 0.79, 0.8665], ["Nb", 0.0939, 0.1732, 0.4776], ["O", 0.0238, 0.8495, 0.8605], ["O", 0.1383, 0.0604, 0.6015], ["O", 0.8008, 0.3958, 0.919], ["O", 0.6975, 0.5246, 0.9718], ["O", 0.8412, 0.9356, 0.7911], ["O", 0.0092, 0.0479, 0.5039], ["O", 0.6092, 0.6432, 0.4972], ["O", 0.6523, 0.7534, 0.7508], ["O", 0.802, 0.7809, 0.4994], ["O", 0.8081, 0.4755, 0.622], ["O", 0.3831, 0.8934, 0.9798], ["Si", 0.253, 0.2356, 0.9429], ["O", 0.8579, 0.3742, 1.0], ["O", 0.2065, 0.1517, 0.9763], ["O", 0.446, 0.6374, 0.7286], ["O", 0.4425, 0.2075, 0.5439], ["O", 0.7663, 0.0635, 0.9582], ["O", 0.2251, 0.8396, 0.6076], ["O", 0.2264, 0.37, 0.9524], ["O", 0.8607, 0.6032, 0.6844], ["O", 0.0563, 0.3858, 0.7778], ["O", 0.3765, 0.3719, 0.4146], ["Si", 0.5635, 0.6513, 0.9123], ["O", 0.8273, 0.729, 0.6253], ["Si", 0.8859, 0.7335, 0.6666], ["Nb", 0.3536, 0.8995, 0.4669], ["O", 0.2749, 0.4553, 0.6885], ["O", 0.7828, 0.3204, 0.5328], ["O", 0.4745, 0.6755, 0.877], ["O", 0.9842, 0.0109, 0.913], ["O", 0.7787, 0.1912, 0.4437], ["O", 0.2758, 0.7562, 0.4481], ["O", 0.2164, 0.1762, 0.5167], ["O", 0.3936, 0.2078, 0.9367], ["O", 0.5528, 0.4971, 0.4442], ["Nb", 0.8884, 0.3838, 0.7741], ["O", 0.2319, 0.5912, 0.9575], ["O", 0.1982, 0.4146, 0.8511], ["O", 0.8714, 0.88, 0.9881], ["Si", 0.6206, 0.5104, 0.4833], ["Nb", 0.5958, 0.2732, 0.5372], ["O", 0.1967, 0.2232, 0.9006], ["Nb", 0.0526, 0.1804, 0.6275], ["O", 0.1937, 0.9566, 0.4787], ["O", 0.8663, 0.911, 0.4149], ["O", 0.2554, 0.6897, 0.6763], ["O", 0.9594, 0.7876, 0.7521], ["Si", 0.2024, 0.9543, 0.5794], ["O", 0.6172, 0.8172, 0.8404], ["Nb", 0.2114, 0.3872, 0.7977], ["O", 0.5723, 0.1202, 0.4244], ["Nb", 0.2854, 0.5953, 0.7178], ["Si", 0.0804, 0.9237, 0.5049], ["O", 0.9159, 0.3058, 0.6408], ["O", 0.2079, 0.5431, 0.6231], ["Si", 0.1842, 0.4378, 0.6529], ["O", 0.4802, 0.8314, 0.4926], ["O", 0.3764, 0.8256, 0.8302], ["Si", 0.3252, 0.875, 0.7902], ["O", 0.7181, 0.9891, 0.7357], ["O", 0.0157, 0.624, 0.8802], ["Si", 0.9812, 0.7192, 0.8484], ["O", 0.8462, 0.5283, 0.7744], ["O", 0.8113, 0.3379, 0.821], ["O", 0.0279, 0.7542, 0.6619], ["O", 0.9093, 0.3901, 0.4166], ["O", 0.427, 0.8393, 0.7596], ["Nb", 0.1317, 0.9166, 0.8981], ["O", 0.1687, 0.3075, 0.636], ["Si", 0.1252, 0.3027, 0.8703], ["Nb", 0.8941, 0.4291, 0.5072], ["O", 0.1866, 0.7618, 0.9041], ["O", 0.0189, 0.7361, 0.9588], ["O", 0.6774, 0.9712, 0.4701], ["Si", 0.6755, 0.4339, 0.9374], ["O", 0.9997, 0.3471, 0.8844], ["O", 0.9754, 0.2608, 0.9509], ["Si", 0.5122, 0.722, 0.759], ["O", 0.7581, 0.4672, 0.4784], ["O", 0.5062, 0.6625, 0.8005], ["O", 0.3187, 0.0123, 0.56], ["O", 0.5659, 0.4193, 0.5157], ["Nb", 0.8732, 0.6066, 0.5905], ["O", 0.8547, 0.3714, 0.718], ["Nb", 0.0988, 0.6335, 0.9284], ["O", 0.9542, 0.5843, 0.4992], ["Si", 0.7371, 0.2462, 0.8461], ["O", 0.0307, 0.0993, 0.4328], ["O", 0.1433, 0.6487, 0.7408], ["O", 0.2867, 0.4957, 0.7695], ["O", 0.4236, 0.4283, 0.9882], ["O", 0.3191, 0.0179, 0.7937], ["O", 0.0465, 0.679, 0.8096], ["O", 0.7809, 0.6252, 0.5531], ["Nb", 0.1519, 0.706, 0.6293], ["O", 0.4138, 0.1686, 0.8593], ["Nb", 0.8959, 0.4422, 0.6739], ["O", 0.8372, 0.7258, 0.8436], ["O", 0.9267, 0.1891, 0.5852], ["O", 0.8725, 0.1902, 0.7638], ["O", 0.0226, 0.8066, 0.4878], ["Nb", 0.8319, 0.3194, 0.5882], ["O", 0.6304, 0.1738, 0.4979], ["O", 0.6666, 0.2713, 0.5872], ["O", 0.5129, 0.7055, 0.9506], ["O", 0.0069, 0.4936, 0.9416], ["O", 0.1932, 0.8321, 0.7791], ["O", 0.3961, 0.0506, 0.491], ["O", 0.2102, 0.233, 0.4437], ["Nb", 0.7731, 0.0774, 0.7776], ["O", 0.12, 0.8961, 0.5475], ["O", 0.7786, 0.915, 0.8833], ["O", 0.2231, 0.0037, 0.8639], ["O", 0.8894, 0.6864, 0.4379], ["O", 1.0, 0.3122, 0.4892], ["Si", 0.4922, 0.7446, 0.838], ["O", 0.6256, 0.2998, 0.8688], ["O", 0.9333, 0.4422, 0.5624], ["O", 0.0362, 0.6672, 0.5923], ["Nb", 0.8285, 0.0456, 0.9097], ["Nb", 0.7961, 0.839, 0.7456], ["O", 0.8237, 0.8296, 0.6933], ["O", 0.6894, 0.7128, 0.902], ["Si", 0.9172, 0.7139, 0.4816], ["Si", 0.3416, 0.1137, 0.5277], ["O", 0.5862, 0.5098, 0.9114], ["Si", 0.6684, 0.1087, 0.4582], ["O", 0.1946, 0.9572, 0.9446], ["O", 0.0223, 0.1079, 0.6681], ["Si", 0.9421, 0.3773, 0.9255], ["O", 0.4092, 0.933, 0.4197], ["O", 0.6053, 0.0808, 0.9051], ["O", 0.0563, 0.4719, 0.6728], ["Si", 0.0832, 0.7406, 0.7703], ["Nb", 0.2828, 0.1258, 0.8319], ["O", 0.5992, 0.3105, 0.9483], ["O", 0.6653, 0.7572, 0.4315], ["O", 0.8208, 0.1735, 0.8756]]}, "structure_after_r2scan": {"lattice_angstrom": [[11.361, 0.0, 0.0], [0.0, 11.361, 0.0], [0.0, 0.0, 35.602]], "sites_fractional": [["Ge", 0.9824, 0.988, 0.396], ["Ge", 0.2664, 0.2612, 0.3995], ["Ge", 0.0008, 0.4913, 0.3921], ["Ge", 0.2131, 0.6932, 0.4042], ["Ge", 0.5098, 0.0078, 0.391], ["Ge", 0.8029, 0.269, 0.4021], ["Ge", 0.4827, 0.4619, 0.3995], ["Ge", 0.8014, 0.7598, 0.4026], ["Ge", 0.1312, 0.3669, 0.3573], ["Ge", 0.3723, 0.1259, 0.3569], ["Ge", 0.127, 0.8604, 0.3644], ["Ge", 0.3759, 0.6173, 0.3632], ["Ge", 0.6363, 0.3639, 0.3635], ["Ge", 0.8815, 0.1267, 0.356], ["Ge", 0.6432, 0.867, 0.3605], ["Ge", 0.8761, 0.6214, 0.3556], ["Ge", 0.004, 0.2502, 0.3173], ["Ge", 0.2453, 0.9933, 0.3206], ["Ge", 0.0022, 0.7515, 0.3188], ["Ge", 0.2534, 0.4999, 0.3194], ["Ge", 0.504, 0.2512, 0.3195], ["Ge", 0.748, 0.0016, 0.3185], ["Ge", 0.5011, 0.7511, 0.3216], ["Ge", 0.7444, 0.4958, 0.3195], ["Ge", 0.125, 0.125, 0.2792], ["Ge", 0.375, 0.375, 0.2792], ["Ge", 0.125, 0.625, 0.2792], ["Ge", 0.375, 0.875, 0.2792], ["Ge", 0.625, 0.125, 0.2792], ["Ge", 0.875, 0.375, 0.2792], ["Ge", 0.625, 0.625, 0.2792], ["Ge", 0.875, 0.875, 0.2792], ["Ge", 0.0, 0.0, 0.2393], ["Ge", 0.25, 0.25, 0.2393], ["Ge", 0.0, 0.5, 0.2393], ["Ge", 0.25, 0.75, 0.2393], ["Ge", 0.5, 0.0, 0.2393], ["Ge", 0.75, 0.25, 0.2393], ["Ge", 0.5, 0.5, 0.2393], ["Ge", 0.75, 0.75, 0.2393], ["Ge", 0.125, 0.375, 0.1994], ["Ge", 0.375, 0.125, 0.1994], ["Ge", 0.125, 0.875, 0.1994], ["Ge", 0.375, 0.625, 0.1994], ["Ge", 0.625, 0.375, 0.1994], ["Ge", 0.875, 0.125, 0.1994], ["Ge", 0.625, 0.875, 0.1994], ["Ge", 0.875, 0.625, 0.1994], ["Ge", 0.0, 0.25, 0.1596], ["Ge", 0.25, 0.0, 0.1596], ["Ge", 0.0, 0.75, 0.1596], ["Ge", 0.25, 0.5, 0.1596], ["Ge", 0.5, 0.25, 0.1596], ["Ge", 0.75, 0.0, 0.1596], ["Ge", 0.5, 0.75, 0.1596], ["Ge", 0.75, 0.5, 0.1596], ["Ge", 0.125, 0.125, 0.1197], ["Ge", 0.375, 0.375, 0.1197], ["Ge", 0.125, 0.625, 0.1197], ["Ge", 0.375, 0.875, 0.1197], ["Ge", 0.625, 0.125, 0.1197], ["Ge", 0.875, 0.375, 0.1197], ["Ge", 0.625, 0.625, 0.1197], ["Ge", 0.875, 0.875, 0.1197], ["Ge", 0.0021, 0.0007, 0.0801], ["Ge", 0.2532, 0.2472, 0.0769], ["Ge", 0.0046, 0.4994, 0.0797], ["Ge", 0.2488, 0.7511, 0.0786], ["Ge", 0.4997, 0.0025, 0.0771], ["Ge", 0.7504, 0.2465, 0.0819], ["Ge", 0.4885, 0.5105, 0.0802], ["Ge", 0.7427, 0.7559, 0.0794], ["Ge", 0.1257, 0.3744, 0.0373], ["Ge", 0.3755, 0.1208, 0.0332], ["Ge", 0.1301, 0.8843, 0.0387], ["Ge", 0.3555, 0.6187, 0.0357], ["Ge", 0.6189, 0.3751, 0.0481], ["Ge", 0.875, 0.124, 0.0417], ["Ge", 0.6119, 0.8686, 0.035], ["Ge", 0.8776, 0.6327, 0.0437], ["Ge", 0.9702, 0.2695, 0.0018], ["Ge", 0.2505, 0.988, 0.9904], ["Ge", 0.9748, 0.779, 0.0052], ["Ge", 0.2598, 0.4644, 0.9904], ["Ge", 0.4949, 0.2896, 0.9989], ["Ge", 0.7667, 0.9847, 0.0039], ["Ge", 0.4564, 0.7651, 0.9948], ["Ge", 0.7602, 0.4853, 0.0146], ["O", 0.6602, 0.1356, 0.814], ["Nb", 0.6453, 0.7886, 0.48], ["O", 0.11, 0.5801, 0.4173], ["Nb", 0.508, 0.1966, 0.9028], ["O", 0.2878, 0.2397, 0.7944], ["O", 0.1108, 0.1975, 0.8356], ["Si", 0.7109, 0.7773, 0.8674], ["Nb", 0.0895, 0.1559, 0.4769], ["O", 0.0014, 0.8364, 0.8625], ["O", 0.1196, 0.0358, 0.6037], ["O", 0.7839, 0.3818, 0.9193], ["O", 0.6843, 0.5138, 0.972], ["O", 0.8096, 0.9116, 0.7929], ["O", 0.0019, 0.0308, 0.5033], ["O", 0.6056, 0.6298, 0.4981], ["O", 0.6275, 0.7403, 0.7508], ["O", 0.7994, 0.7634, 0.4999], ["O", 0.7933, 0.4502, 0.6216], ["O", 0.3746, 0.8891, 0.9796], ["Si", 0.2379, 0.225, 0.9442], ["O", 0.8521, 0.3715, 0.9988], ["O", 0.1895, 0.1381, 0.9762], ["O", 0.4246, 0.6188, 0.7295], ["O", 0.4317, 0.1927, 0.5448], ["O", 0.7526, 0.052, 0.9579], ["O", 0.2073, 0.8179, 0.6085], ["O", 0.2154, 0.3592, 0.9542], ["O", 0.8361, 0.575, 0.6848], ["O", 0.0371, 0.3593, 0.7776], ["O", 0.3707, 0.3655, 0.4151], ["Si", 0.5442, 0.6376, 0.9137], ["O", 0.8082, 0.6978, 0.6244], ["Si", 0.8622, 0.7037, 0.6662], ["Nb", 0.3488, 0.8854, 0.4654], ["O", 0.2483, 0.4341, 0.6917], ["O", 0.7705, 0.3063, 0.5334], ["O", 0.4546, 0.6583, 0.878], ["O", 0.964, 0.0004, 0.9125], ["O", 0.7745, 0.1813, 0.4441], ["O", 0.2727, 0.7438, 0.4476], ["O", 0.2076, 0.157, 0.518], ["O", 0.3771, 0.192, 0.9371], ["O", 0.5451, 0.4889, 0.4442], ["Nb", 0.8695, 0.3685, 0.774], ["O", 0.214, 0.5797, 0.958], ["O", 0.1784, 0.4011, 0.8514], ["O", 0.8681, 0.8775, 0.9883], ["Si", 0.6124, 0.4978, 0.4832], ["Nb", 0.5837, 0.2578, 0.5362], ["O", 0.1811, 0.2142, 0.9017], ["Nb", 0.03, 0.1524, 0.6295], ["O", 0.1858, 0.9445, 0.4766], ["O", 0.8691, 0.8973, 0.415], ["O", 0.235, 0.6672, 0.6768], ["O", 0.9413, 0.7799, 0.7515], ["Si", 0.1901, 0.9351, 0.5806], ["O", 0.5947, 0.8022, 0.8413], ["Nb", 0.1908, 0.368, 0.7986], ["O", 0.5679, 0.1084, 0.4249], ["Nb", 0.2632, 0.5775, 0.7194], ["Si", 0.0752, 0.9084, 0.5034], ["O", 0.8928, 0.2783, 0.643], ["O", 0.1723, 0.5157, 0.6265], ["Si", 0.1543, 0.412, 0.6573], ["O", 0.478, 0.8162, 0.4894], ["O", 0.3539, 0.8072, 0.8312], ["Si", 0.3034, 0.8607, 0.7918], ["O", 0.7125, 0.9739, 0.7336], ["O", 0.9963, 0.6094, 0.8806], ["Si", 0.9595, 0.7065, 0.8498], ["O", 0.8434, 0.5167, 0.773], ["O", 0.7838, 0.3292, 0.8193], ["O", 0.0051, 0.7247, 0.6623], ["O", 0.906, 0.3828, 0.4173], ["O", 0.4018, 0.8214, 0.7605], ["Nb", 0.1126, 0.9013, 0.9001], ["O", 0.1434, 0.2803, 0.6411], ["Si", 0.1068, 0.2891, 0.8714], ["Nb", 0.8852, 0.4112, 0.5065], ["O", 0.1701, 0.7477, 0.9031], ["O", 0.0043, 0.7273, 0.9581], ["O", 0.6789, 0.9592, 0.4699], ["Si", 0.6599, 0.4218, 0.9384], ["O", 0.9805, 0.3328, 0.8849], ["O", 0.9611, 0.2487, 0.9515], ["Si", 0.489, 0.7058, 0.7599], ["O", 0.749, 0.4494, 0.4784], ["O", 0.4848, 0.6464, 0.8014], ["O", 0.3082, 0.9993, 0.5646], ["O", 0.5556, 0.405, 0.5152], ["Nb", 0.8603, 0.5797, 0.5889], ["O", 0.8192, 0.3455, 0.7201], ["Nb", 0.0823, 0.6204, 0.9288], ["O", 0.9457, 0.5666, 0.4998], ["Si", 0.7132, 0.2337, 0.8445], ["O", 0.0252, 0.0872, 0.4326], ["O", 0.1242, 0.6375, 0.7423], ["O", 0.2635, 0.479, 0.7704], ["O", 0.4123, 0.4168, 0.9886], ["O", 0.3035, 0.0031, 0.7956], ["O", 0.0221, 0.6693, 0.8101], ["O", 0.7656, 0.5986, 0.5524], ["Nb", 0.1307, 0.6837, 0.6298], ["O", 0.396, 0.1545, 0.8609], ["Nb", 0.8669, 0.4121, 0.6753], ["O", 0.8154, 0.7117, 0.8448], ["O", 0.9104, 0.1657, 0.5862], ["O", 0.8677, 0.1624, 0.7685], ["O", 0.0206, 0.787, 0.4882], ["Nb", 0.8164, 0.2972, 0.5881], ["O", 0.621, 0.1603, 0.4973], ["O", 0.654, 0.2493, 0.5869], ["O", 0.4933, 0.6922, 0.9517], ["O", 0.9911, 0.4809, 0.9417], ["O", 0.1701, 0.8222, 0.7807], ["O", 0.3887, 0.0274, 0.4951], ["O", 0.2053, 0.2214, 0.444], ["Nb", 0.7567, 0.0589, 0.7783], ["O", 0.1168, 0.8808, 0.5462], ["O", 0.7571, 0.9029, 0.8836], ["O", 0.2041, 0.9903, 0.8657], ["O", 0.8857, 0.672, 0.4376], ["O", 0.9916, 0.2949, 0.4901], ["Si", 0.4709, 0.7279, 0.8392], ["O", 0.6036, 0.2871, 0.8679], ["O", 0.9232, 0.4204, 0.5632], ["O", 0.0203, 0.6506, 0.5915], ["Nb", 0.8089, 0.0355, 0.909], ["Nb", 0.7752, 0.8215, 0.7448], ["O", 0.7995, 0.8007, 0.6924], ["O", 0.6686, 0.7009, 0.903], ["Si", 0.913, 0.6973, 0.4811], ["Si", 0.3314, 0.0952, 0.5302], ["O", 0.5694, 0.4964, 0.9124], ["Si", 0.6661, 0.0959, 0.4577], ["O", 0.1765, 0.9408, 0.9461], ["O", 0.9926, 0.0754, 0.6686], ["Si", 0.925, 0.3643, 0.9264], ["O", 0.4005, 0.9291, 0.4189], ["O", 0.5908, 0.07, 0.9065], ["O", 0.0269, 0.4401, 0.6783], ["Si", 0.0617, 0.7301, 0.7713], ["Nb", 0.2656, 0.1107, 0.8342], ["O", 0.5849, 0.2982, 0.9491], ["O", 0.6642, 0.7419, 0.4318], ["O", 0.7995, 0.1599, 0.8727]]}, "definitions": "The barrier for holes is the channel's valence edge less the insulator's, and that for electrons is the insulator's conduction edge less the channel's. By our own rule, the glass's valence edge passes over one filled level for every 20 anions, which in oxides usually puts it 0.2 to 0.7 eV under the highest, and with nitrogen can put it further. Its conduction edge passes over up to as many empty levels that are spread over fewer than ten atoms.", "run_times": ["r²SCAN and HSE06 on the channel's crystal in our DFT code (8 atoms): 44 s on 16 vCPUs (Intel Xeon).", "melt, quench and vibrations of the glass with PET-MAD, 6 runs (104 atoms): 958 to 1,610 s each on 4 vCPUs (AMD EPYC, Intel Xeon).", "r²SCAN relaxation of the glass in our DFT code, 6 runs (104 atoms): 196 to 941 s each on 16 vCPUs (AMD EPYC, Intel Xeon).", "levels of the glass in our DFT code, once with HSE06 and twice with dielectric-dependent PBE0, 6 runs (104 atoms): 243 to 630 s each on 16 vCPUs (AMD EPYC, Intel Xeon).", "melt and quench of the insulator on the channel with PET-MAD, 10 runs (234 atoms): 510 to 1,268 s each on 16 vCPUs (AMD EPYC, Intel Xeon).", "r²SCAN relaxation of the stack in our DFT code, 10 runs (234 atoms): 346 to 1,072 s each on 16 vCPUs (AMD EPYC, Intel Xeon)."]}